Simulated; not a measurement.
{"formula": "SrIrCuSi2", "space_group": "I-4m2", "property": "plasma frequency and Fermi velocity", "method": {"name": "r²SCAN", "program": "The DFT code and BoltzTraP2 26.3.1", "known_error": "In our tests on 28 metals, its plasma frequencies missed the measured ones by 13% in the median and were mostly too high, most of all in the magnets Fe and FeSn, at 1.7 and 2.6 times the measured."}, "notes": ["BoltzTraP2 interpolated the bands from 210 irreducible k-points. The sums over the Fermi surface are at 300 K, without spin–orbit coupling. The plasma frequency is Drude's, unscreened. All electrons are taken to have one mean free path λ, which isn't calculated. Correlations that make electrons heavier are left out."], "values": {"plasma_frequency_eV": 4.98, "rms_fermi_velocity_1e5_m_per_s": 6.48, "resistivity_times_mean_free_path_1e-16_ohm_m2": 13.5, "lowest_plasma_frequency_eV": 4.79, "highest_plasma_frequency_eV": 5.07, "resistivity_times_mean_free_path_along_best_axis_1e-16_ohm_m2": 12.8, "resistivity_times_mean_free_path_along_worst_axis_1e-16_ohm_m2": 15.0}, "structure": {"cell": {"a": 4.133, "c": 10.33}, "sites": [["Sr", "2a", 0, 0, 0], ["Ir", "2c", 0, 0.5, 0.25], ["Cu", "2d", 0, 0.5, 0.75], ["Si", "4e", 0, 0, 0.3689]], "relaxed_in": "r²SCAN", "starting_structure": "a calculated one from the Alexandria database"}, "ground_state": {"method": "r²SCAN", "program": "dft", "energy_above_hull_meV_per_atom": 93, "magnetic_order": "none"}, "notes_on_the_results": {"notes": ["The plasma frequency is 5.07 eV in the ab plane and 4.79 along c, with a root mean square of 4.98. On their own k-mesh, these sums have 0.40 states per eV and atom at the Fermi level.", "The resistivity times λ is 12.8 × 10⁻¹⁶ Ω m² in the ab plane and 15.0 along c, with a harmonic mean of 13.5."]}, "run_times": {"this_property": ["r²SCAN single point with band energies, 3 runs (5 atoms, 512 k-points): from 21 s (bands at 89 k-points) to 32 s (bands at 210 k-points) on 4 vCPUs (Intel Xeon), summing to 82 s.", "BoltzTraP2, band interpolation and Boltzmann transport, 2 runs (5 atoms, 4 bands): 9 s (89 irreducible k-points) and 9 s (210 irreducible k-points) on 4 vCPUs (Intel Xeon).", "Together these used 6.7 vCPU-minutes."]}}